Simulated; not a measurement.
{"material": "amorphous Sr₀.₇Al₀.₃O₀.₈₄N₀.₂₁ on 4H-SiC", "family": "amorphous insulators on GaN and silicon carbide", "design": {"channel": "4H-SiC", "host": "Sr", "guest": "Al", "share": 0.3, "nitrogen": 0.2}, "what": "one cell of amorphous Sr₀.₇Al₀.₃O₀.₈₄N₀.₂₁", "formula": "Al16Sr38N12O44", "method": "Quenched from the melt with the learned potential PET-MAD, which also gave the vibrations, and relaxed with its cell in r²SCAN (our DFT code). The gap with vibrations is from one snapshot, so its difference from the gap at rest is noisy. A gap is at Γ. It passes over one filled level for every 20 anions, and up to as many empty ones that are spread over fewer than ten atoms. Our DFT code is version 0.2.0, and VASP is version 6.6.1, in our patched build r10. PET-MAD gives forces in two ways, as the gradient of its energy and by a quicker direct prediction, which needn't agree with it. This cell was quenched with the gradient, and the glasses in the method's own check against measurements with the direct forces. The optical permittivity is from r²SCAN in VASP.", "check_against_measurements": {"summary": "Barriers for holes were compared with 18 photoemission values from three groups, mostly of simple oxides on GaN. A change of insulator within one group's values was 0.63 eV off, against 1.03 eV for predicting no change, but among the metal oxides alone it was hardly better than predicting no change. Barriers for electrons failed the same check (1.6 eV off, no better than no change), and oxynitrides, the interface's own dipole and the other properties are unchecked.", "properties": {"barrier for holes": {"bar": "missed, with an error in a change of 0.63 eV, where 0.5 was allowed and predicting no change gives 1.03", "least_change_taken_as_resolved": "0.65 eV"}}, "failed": {"barrier for electrons": "an error in a change of 1.63 eV, against a bar of 0.50 and 1.60 for predicting no change"}}, "known_limit": "Against 12 measured cases on GaN and SiC, ten of this method's conduction edges were within about 0.8 eV, as often high as low. MgO's was about 3 eV too low, and that of an oxide of Al and Ti 1.5 eV too high. So a change in the barrier for electrons between insulators was no better than predicting none.", "caveats": ["By our own rule, a cell is partly crystallised if its cations' strongest Bragg peak is over half a perfect crystal's. Glassy ones have 0.15 to 0.4 of it, and some lie between.", "The hybrid's gaps of these glasses can miss those of real films by about 2 eV either way. Silica's is 9.9 eV against a measured 8.9 (Afanas'ev and Stesmans, 2000), and MgO's barriers on GaN are 2.3 eV for holes and 0.1 for electrons, against a measured 1.2 and 2.8 (Supardan and colleagues, 2019)."], "quench_ps": 13.8, "partly_crystallised": false, "density_g_cm3": 4.057, "optical_permittivity_zz": 3.562, "gap_ev": {"r2scan": 1.798, "hse06": 2.505, "dielectric_dependent_pbe0": 3.437, "dielectric_dependent_pbe0_with_vibrations": 3.104}, "cations": {"Al": {"anions_around": 4.0, "median_bond_angstrom": 1.816}, "Sr": {"anions_around": 5.447, "median_bond_angstrom": 2.562}}, "largest_force_left_ev_angstrom": 0.041, "structure_from_learned_potential": {"lattice_angstrom": [[12.388, 0.0, 0.0], [0.0, 12.388, 0.0], [0.0, 0.0, 12.388]], "sites_fractional": [["Sr", 0.5495, 0.0911, 0.625], ["O", 0.0548, 0.1659, 0.0712], ["Sr", 0.0275, 0.5635, 0.805], ["Sr", 0.0061, 0.3651, 0.0223], ["Al", 0.3251, 0.9682, 0.6164], ["Sr", 0.3839, 0.2418, 0.8029], ["Sr", 0.0785, 0.5208, 0.2197], ["Sr", 0.9985, 0.2364, 0.79], ["Al", 0.492, 0.6631, 0.0473], ["O", 0.9211, 0.3784, 0.1944], ["Al", 0.096, 0.3218, 0.5693], ["O", 0.229, 0.5437, 0.3569], ["Sr", 0.1217, 0.9285, 0.1591], ["Al", 0.7385, 0.5347, 0.427], ["Al", 0.1661, 0.148, 0.6473], ["Al", 0.3598, 0.2877, 0.5454], ["O", 0.081, 0.3465, 0.4247], ["Sr", 0.0086, 0.7894, 0.373], ["Sr", 0.4488, 0.7614, 0.5605], ["O", 0.6108, 0.3286, 0.9548], ["O", 0.4791, 0.2647, 0.62], ["O", 0.9529, 0.9021, 0.7193], ["N", 0.2871, 0.2309, 0.9946], ["Sr", 0.1325, 0.9142, 0.7597], ["O", 0.8766, 0.8429, 0.5186], ["O", 0.7333, 0.3297, 0.6294], ["Al", 0.5209, 0.9787, 0.4024], ["O", 0.7386, 0.0229, 0.1215], ["O", 0.5394, 0.7685, 0.9659], ["N", 0.8012, 0.8538, 0.9155], ["O", 0.1677, 0.3651, 0.1444], ["O", 0.6788, 0.6528, 0.3484], ["N", 0.7126, 0.4095, 0.3495], ["Sr", 0.5524, 0.2412, 0.3738], ["Sr", 0.9556, 0.713, 0.0704], ["Sr", 0.4641, 0.9067, 0.146], ["O", 0.4208, 0.9593, 0.5075], ["Sr", 0.7532, 0.4645, 0.9951], ["N", 0.2382, 0.2785, 0.6276], ["O", 0.6577, 0.5045, 0.8185], ["Al", 0.8287, 0.4548, 0.265], ["O", 0.3539, 0.6374, 0.0686], ["Sr", 0.2673, 0.3434, 0.3243], ["N", 0.8868, 0.6979, 0.7446], ["Sr", 0.5655, 0.4373, 0.6328], ["Sr", 0.7773, 0.9838, 0.7581], ["Sr", 0.2711, 0.4779, 0.7019], ["O", 0.1554, 0.106, 0.7846], ["Sr", 0.8282, 0.4908, 0.6912], ["O", 0.8809, 0.1258, 0.3846], ["Al", 0.8012, 0.6605, 0.2706], ["O", 0.7845, 0.5634, 0.1644], ["O", 0.8865, 0.3981, 0.8709], ["Al", 0.1841, 0.2272, 0.0994], ["N", 0.0485, 0.8402, 0.9377], ["O", 0.5724, 0.8464, 0.3768], ["Sr", 0.9955, 0.0173, 0.5088], ["O", 0.2245, 0.1625, 0.2216], ["Sr", 0.2912, 0.702, 0.2452], ["N", 0.043, 0.4378, 0.6489], ["O", 0.2923, 0.8338, 0.6532], ["N", 0.8802, 0.5694, 0.3623], ["O", 0.1981, 0.657, 0.7692], ["Al", 0.5495, 0.7152, 0.3233], ["N", 0.0791, 0.744, 0.5708], ["O", 0.8505, 0.1312, 0.863], ["O", 0.4735, 0.0424, 0.2864], ["Sr", 0.9099, 0.0293, 0.0058], ["O", 0.4468, 0.3445, 0.2203], ["Sr", 0.4105, 0.1709, 0.1468], ["Sr", 0.8589, 0.2785, 0.4943], ["Sr", 0.506, 0.9224, 0.8386], ["Sr", 0.7091, 0.7681, 0.5287], ["N", 0.4182, 0.4351, 0.8313], ["O", 0.2055, 0.0297, 0.573], ["Al", 0.9497, 0.7812, 0.6315], ["Sr", 0.7252, 0.2661, 0.8043], ["O", 0.0615, 0.5577, 0.0091], ["Al", 0.2059, 0.7152, 0.6374], ["O", 0.5513, 0.5343, 0.022], ["Al", 0.5462, 0.4501, 0.8968], ["O", 0.6016, 0.8277, 0.6815], ["O", 0.096, 0.7247, 0.2022], ["O", 0.8364, 0.7886, 0.2287], ["Al", 0.3407, 0.5568, 0.448], ["Sr", 0.6833, 0.7076, 0.8157], ["O", 0.7021, 0.5711, 0.557], ["Sr", 0.0183, 0.2071, 0.2798], ["O", 0.2938, 0.892, 0.2053], ["N", 0.4449, 0.6406, 0.3872], ["Sr", 0.769, 0.9971, 0.3137], ["O", 0.3815, 0.0295, 0.7301], ["O", 0.4608, 0.032, 0.0017], ["Sr", 0.201, 0.6929, 0.9597], ["O", 0.2951, 0.6259, 0.5669], ["Sr", 0.3402, 0.4261, 0.0362], ["Sr", 0.2703, 0.039, 0.366], ["Sr", 0.0593, 0.5459, 0.4864], ["O", 0.3674, 0.21, 0.4283], ["Sr", 0.5625, 0.4916, 0.2294], ["Sr", 0.7039, 0.8383, 0.0785], ["Al", 0.9252, 0.8154, 0.843], ["O", 0.6262, 0.0606, 0.4476], ["O", 0.3779, 0.4283, 0.5029], ["O", 0.6187, 0.0877, 0.803], ["Sr", 0.2687, 0.0557, 0.9307], ["O", 0.5396, 0.7133, 0.1795], ["N", 0.0278, 0.1902, 0.6014], ["O", 0.0732, 0.97, 0.3353], ["Sr", 0.6344, 0.128, 0.9934]]}, "structure_after_r2scan": {"lattice_angstrom": [[12.598, -0.226, 0.063], [-0.226, 12.32, 0.005], [0.063, 0.005, 12.223]], "sites_fractional": [["Sr", 0.5494, 0.092, 0.6122], ["O", 0.0559, 0.1596, 0.0745], ["Sr", 0.0269, 0.5672, 0.8147], ["Sr", 0.9998, 0.357, 0.0308], ["Al", 0.3241, 0.9668, 0.6252], ["Sr", 0.3851, 0.2398, 0.8001], ["Sr", 0.083, 0.5158, 0.2204], ["Sr", 0.0047, 0.2406, 0.7966], ["Al", 0.4929, 0.6612, 0.0459], ["O", 0.9236, 0.3749, 0.2081], ["Al", 0.1035, 0.3194, 0.5731], ["O", 0.2344, 0.545, 0.3551], ["Sr", 0.1234, 0.9423, 0.1471], ["Al", 0.7345, 0.5334, 0.428], ["Al", 0.1663, 0.1447, 0.6562], ["Al", 0.3589, 0.2896, 0.5444], ["O", 0.0876, 0.3433, 0.4268], ["Sr", 0.0087, 0.7892, 0.374], ["Sr", 0.446, 0.7635, 0.5699], ["O", 0.6246, 0.3352, 0.9588], ["O", 0.4807, 0.2652, 0.6087], ["O", 0.9507, 0.9017, 0.7229], ["N", 0.2984, 0.2239, 0.0025], ["Sr", 0.1249, 0.9084, 0.7764], ["O", 0.8791, 0.8371, 0.5222], ["O", 0.7357, 0.3316, 0.6181], ["Al", 0.4983, 0.9676, 0.3894], ["O", 0.7462, 0.0259, 0.1247], ["O", 0.5354, 0.7709, 0.9635], ["N", 0.7824, 0.8641, 0.9054], ["O", 0.1662, 0.3586, 0.1431], ["O", 0.6758, 0.6517, 0.3462], ["N", 0.7088, 0.4098, 0.3463], ["Sr", 0.5535, 0.27, 0.3897], ["Sr", 0.959, 0.7071, 0.0822], ["Sr", 0.4394, 0.8886, 0.1091], ["O", 0.4163, 0.9565, 0.5125], ["Sr", 0.7642, 0.4783, 0.9844], ["N", 0.2417, 0.2762, 0.6323], ["O", 0.6641, 0.5027, 0.8128], ["Al", 0.8293, 0.455, 0.2676], ["O", 0.3573, 0.6337, 0.0745], ["Sr", 0.2703, 0.3457, 0.3197], ["N", 0.8801, 0.6939, 0.751], ["Sr", 0.5648, 0.4407, 0.6388], ["Sr", 0.7851, 0.9952, 0.7518], ["Sr", 0.2703, 0.4784, 0.7112], ["O", 0.1566, 0.1031, 0.7944], ["Sr", 0.8289, 0.4983, 0.686], ["O", 0.8799, 0.1192, 0.3967], ["Al", 0.8003, 0.6609, 0.2726], ["O", 0.7897, 0.5619, 0.1642], ["O", 0.8916, 0.4007, 0.8686], ["Al", 0.1871, 0.2204, 0.0981], ["N", 0.0232, 0.8365, 0.9455], ["O", 0.5793, 0.85, 0.3814], ["Sr", 0.9936, 0.013, 0.5156], ["O", 0.2212, 0.1556, 0.2238], ["Sr", 0.2973, 0.7013, 0.2516], ["N", 0.056, 0.437, 0.6541], ["O", 0.2898, 0.8332, 0.665], ["N", 0.876, 0.5716, 0.3669], ["O", 0.1983, 0.658, 0.7815], ["Al", 0.5512, 0.7185, 0.3247], ["N", 0.0767, 0.7397, 0.582], ["O", 0.8501, 0.1401, 0.8698], ["O", 0.4104, 0.9759, 0.2805], ["Sr", 0.9089, 0.0255, 0.0053], ["O", 0.4485, 0.3462, 0.218], ["Sr", 0.4108, 0.1606, 0.1578], ["Sr", 0.8706, 0.2834, 0.4932], ["Sr", 0.523, 0.9305, 0.8356], ["Sr", 0.7084, 0.7676, 0.5265], ["N", 0.4308, 0.4311, 0.8273], ["O", 0.207, 0.0268, 0.5843], ["Al", 0.9471, 0.7783, 0.6376], ["Sr", 0.7304, 0.2727, 0.7983], ["O", 0.0548, 0.5521, 0.0203], ["Al", 0.2033, 0.7146, 0.647], ["O", 0.5569, 0.5392, 0.0173], ["Al", 0.5555, 0.448, 0.8975], ["O", 0.6018, 0.8312, 0.6766], ["O", 0.1091, 0.7284, 0.2067], ["O", 0.8386, 0.7898, 0.2294], ["Al", 0.3406, 0.5596, 0.4521], ["Sr", 0.6753, 0.7097, 0.8132], ["O", 0.6976, 0.5726, 0.5583], ["Sr", 0.0217, 0.2002, 0.2839], ["O", 0.2698, 0.8894, 0.0425], ["N", 0.4425, 0.6505, 0.3936], ["Sr", 0.7545, 0.0029, 0.3176], ["O", 0.3905, 0.0317, 0.733], ["O", 0.4838, 0.0401, 0.0051], ["Sr", 0.2036, 0.7111, 0.9765], ["O", 0.2858, 0.6245, 0.5706], ["Sr", 0.3467, 0.4203, 0.0373], ["Sr", 0.2588, 0.0498, 0.386], ["Sr", 0.0695, 0.5474, 0.4913], ["O", 0.3641, 0.2145, 0.4231], ["Sr", 0.5728, 0.4926, 0.2179], ["Sr", 0.7008, 0.8415, 0.0827], ["Al", 0.9083, 0.8143, 0.8486], ["O", 0.5909, 0.0763, 0.4067], ["O", 0.378, 0.4314, 0.5035], ["O", 0.6279, 0.0959, 0.7896], ["Sr", 0.2904, 0.0456, 0.9245], ["O", 0.5402, 0.7147, 0.1792], ["N", 0.0331, 0.187, 0.6074], ["O", 0.0805, 0.9701, 0.3387], ["Sr", 0.6521, 0.1343, 0.9931]]}, "run_times": ["r²SCAN and HSE06 on the channel's crystal in our DFT code (8 atoms): 8 s on 16 vCPUs (Intel Xeon).", "melt and quench of the insulator on the channel with PET-MAD, 10 runs (281 atoms): 626 to 1,170 s each on 16 vCPUs (AMD EPYC, Intel Xeon).", "r²SCAN relaxation of the stack in our DFT code, 10 runs (377 atoms): 323 to 743 s each on 16 vCPUs (AMD EPYC, Intel Xeon).", "melt, quench and vibrations of the glass with PET-MAD, on its energy's gradient, 6 runs (110 atoms): 2,585 to 3,644 s each on 4 vCPUs (AMD EPYC).", "r²SCAN relaxation of the glass in our DFT code, 6 runs (110 atoms): 165 to 582 s each on 16 vCPUs (AMD EPYC, Intel Xeon).", "levels of the glass in our DFT code, once with HSE06 and twice with dielectric-dependent PBE0, 6 runs (110 atoms): 244 to 824 s each on 16 vCPUs (AMD EPYC, Intel Xeon)."]}